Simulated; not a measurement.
{"formula": "Tb3CoGaS7", "space_group": "P6_3", "property": "band gap and magnetic moments under pressure", "method": {"name": "r²SCAN, from cells of slightly less and more volume with the shape and atoms relaxed, at 0 K", "program": "our DFT code", "known_error": "In our tests of r²SCAN on nine mostly stiff crystals without moments, the gap's dE/d ln V was on average 1.0 eV from the measured one and its dE/dP 7 meV per GPa, though a soft crystal's error per GPa can be many times that, and those tests say nothing of a magnet's slopes; none of those tests used our PAW files with 4f in the core."}, "notes": ["With 4f held in the core, the band edges are those of the other electrons, and the real crystal may have a 4f level between them.", "The remaining notes are on the crystal's structure and ground state.", "Tb is calculated as trivalent, with its 4f electrons held in the core, so their moment and levels are left out. Its PAW file is pslibrary's, regenerated with an added f projector that was set by agreement with VASP.", "r²SCAN can choose the wrong magnetic order, or give one to a crystal that really has none."], "caution": "Some of these results are doubtful; see the notes after them.", "structure": {"cell": {"a": 9.619, "c": 6.15}, "sites": [["Tb", "6c", 0.1561, 0.3769, 0], ["Co", "2a", 0, 0, 0.1747], ["Ga", "2b", "1/3", "2/3", 0.5739], ["S", "2b", "1/3", "2/3", 0.2093], ["S", "6c", 0.0885, 0.5673, 0.7301], ["S", "6c", 0.1021, 0.2351, 0.4094]], "relaxed_in": "r²SCAN", "starting_structure": "a measured one from the Crystallography Open Database"}, "values": {"gap_slope_with_pressure_meV_per_GPa": -49.2, "gap_slope_with_log_volume_eV": 3.29, "least_direct_gap_slope_with_log_volume_eV": 3.29, "log_moment_slope_with_log_volume": -0.02, "hydrostatic_bulk_modulus_GPa": 67.0}, "ground_state": {"method": "r²SCAN", "program": "our DFT code", "energy_above_hull_meV_per_atom": 24, "band_gap_eV": 0.67, "magnetic_order_without_4f_moments": "antiferromagnetic", "kind_of_order_is_decided_in_this_method": false}, "notes_on_the_results": {"notes": ["With 2% less and more volume (steps of 0.02 in ln V), and the shape and atoms relaxed, in the same magnetic order, the pressure changes by +1.40 and −1.28 GPa, which is a bulk modulus of 67.0 GPa. Each 1% of volume changes a by 0.35% and c by 0.30%.", "The r²SCAN gap changes by −67 meV when squeezed and by +65 meV when stretched, so dE/d ln V is 3.29 eV and dE/dP is −49.2 meV per GPa.", "The gap stays direct, so the least direct gap has nearly the same slope.", "The integral of the spin density's size, which is 0.26 μB per atom, changes by +0.03% when squeezed and by −0.04% when stretched, so d ln m/d ln V is −0.02.", "Its elastic constants didn't settle whether the structure is mechanically stable, and these results are for it with its symmetry kept.", "The remaining notes are on the crystal's structure and ground state.", "In its magnetic order, a distortion shifts atoms by up to 0.02 Å, which is averaged out in the structure that is given.", "Without a U, the gap in r²SCAN of a compound with moments on an open d shell can be several times too narrow."]}, "run_times": {"this_property": ["Our DFT code, r²SCAN relaxation in a fixed cell, 7 runs (48 atoms, 40 k-points, spin-polarised): from 3.4 min (3 steps) to 5.6 min (4 steps) on 16 vCPUs (AMD EPYC), summing to 32 min.", "Our DFT code, r²SCAN single point with band energies, 3 runs (48 atoms, 40 k-points, bands at 40 k-points, spin-polarised): 2.2 to 2.6 min each on 16 vCPUs (AMD EPYC), summing to 7.2 min.", "Together these used 11 vCPU-hours."]}}